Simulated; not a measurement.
{"defect": "O in place of N", "place": "in the electrode's outer plane at interface 1", "stack": "monoclinic ZrO₂(010) between TiN(001) electrodes", "series": ["The electrode's outermost N site at interface 1, in a stack of monoclinic ZrO₂(010) between TiN(001) electrodes, by what takes it", "O in place of N, in a stack of monoclinic ZrO₂(010) between TiN(001) electrodes, by its depth"], "model": "The clean cell has 288 atoms and an area of 108 Å², with sides of 10.7 and 10.8 Å. It repeats the electrode and the oxide with no vacuum, so it's a shorted capacitor with two interfaces, whose outer planes of metal are 21.6 Å apart. The electrode is 5 atomic planes of rock-salt TiN(001). It's strained by +3.3% and −2.3% in the plane, to fit the oxide, which has r²SCAN's lattice. The oxide has its exact formula, with no further oxygen for the electrode. From interface 1 to 2, its planes of 8 cations have 12, 12, 16, 16, 16, 16, 13 and 11 O atoms before, between and after them. The electrode has drawn O outwards, so that the oxide's outer layers are rebuilt and have O vacancies of their own. The learned potential PET-MAD annealed its faces from 2200 K, with springs that kept the electrode whole and the layers from mixing. r²SCAN took the lowest of 3 such stacks, tried 14 local disturbances on it (none of the last round lowered it by over 0.06 eV), and relaxed its atoms and period. It is one model, and a real interface has many structures. This stack's scavenging energies on an inner site of N are for the electrode's middle plane. ", "method": "Plane-wave PAW DFT, with waves that fade out about a cutoff of 510 eV and end at 561, a shifted 2×2×1 k-mesh and 0.2 eV of Gaussian smearing, extrapolated to none. The meta-GGA r²SCAN relaxed all the atoms. The screened hybrid HSE06, the meta-GGA LAK and the GGA PBEsol are single points on its structures. Each functional's last run had a search for lower electronic states, and a free spin unless a note says otherwise. A hybrid gives the oxide the widest gap of these, and is the least suited to the metal. The learned potential PET-MAD relaxed 11 starts at this site. r²SCAN relaxed 1 of the resulting forms. Before r²SCAN's lowest form was chosen, another learned potential relaxed 64 distortions of the best so far, which gave no new form to try. The lattice is the clean stack's. Every formation energy includes r²SCAN's step to a 4×4×1 mesh, which is +0.05 eV. The oxide's band edges are its bulk's in the same functional, lined up by the potential at its inner atoms. The cell is neutral, so any charge on the defect comes from the electrodes, whose Fermi level sets it. Every value is for this cell's 9.2 × 10¹³ defects per cm², with no correction to a lone defect. Inside the oxide that density favours smaller charges, lowers a positive defect's levels and raises a negative one's. No value has vibrations or temperature.", "known_errors": "Against 10 measured barriers for electrons, in stacks with stoichiometric interfaces, HSE06 was 1.34 eV off on average (42% of their size), mostly too low. That failed our check, as it did no better between like cases than predicting no change. Against 8 measured barriers for electrons, in stacks with oxidised interfaces, HSE06 was 0.80 eV off on average (25% of their size), mostly too low. That failed our check, as it did no better between like cases than predicting no change. A defect's shift of the barrier had the measured sign in 9 of 9 cases in HSE06, as a median over sites, though 7 of those medians were under 0.1 eV. No formation energy or size of a shift was checked. Where this model's barriers differ from a real gate's, a defect inside the oxide can take another charge there, and its energy differs by about its charge times that. In r²SCAN, doubling the cell's area (at one k-point) lowered the formation energies of charged defects inside the oxide by 0.07 to 0.21 eV in HfO₂ (four cases, averaging 3.5% of their mean size) and by 0.4 to 0.5 eV in SiO₂ (three, 23%). It moved two in amorphous Al₂O₃ by −0.1 and +0.7 eV, the second of which had rebuilt the small cell's glass, and two at an interface by up to 0.06 eV. A harder search, from other random starts, agreed within 0.02 eV in 22 of 23 sampled cases, and lowered one O vacancy in a glass by 1.4 eV (23%). Both used only PET-MAD. Further starts from another learned potential lowered 5 of 50 cases by over 0.1 eV, by a median of 0.4 eV (19%) and up to 4.8, and the method says whether this case had those. No search annealed, so a lower form can still be missed, above all in a glass.", "notes": ["In LAK, r²SCAN and PBEsol the oxide's inner atoms hold a little charge at the Fermi level, in the tails of the electrode's states or in states of their own."], "conventions": "A formation energy exchanges atoms with O₂ molecules and N₂ molecules. Edges and peaks count from the Fermi level, and the near atoms' places from the defect, with z rising through the oxide from interface 1 to 2. The barrier runs from the Fermi level to the oxide's conduction edge. The bands' shift fades towards a far electrode because the two are shorted. The barrier's shift follows that of the bands back to the nearer interface, and a positive one raises the electrode's effective work function.", "the_site_in_the_clean_stack_in_r²SCAN": [{"atom": "N116", "bonds_angstrom": ["Ti 2.07", "Ti 2.11", "Ti 2.11", "Ti 2.13", "Ti 2.16"], "bader_charge": -1.74}], "formation_energy_eV": {"HSE06": -2.15, "LAK": -2.23, "r²SCAN": -2.23, "PBEsol": -2.19}, "electron_barrier_of_the_clean_interface_eV": {"HSE06": 0.57, "LAK": 0.39, "r²SCAN": 0.38, "PBEsol": 0.32}, "shift_of_that_barrier_eV": {"HSE06": -0.1, "LAK": -0.07, "r²SCAN": -0.07, "PBEsol": -0.06}, "agreement_of_the_functionals": {"formation_energy": "the same sign in all, with a spread of 0.08 eV, or 4% of its mean size", "shift_of_the_barrier": "the same sign in all, with a spread of 0.04 eV, or 53% of its mean size"}, "relaxed_structure": {"r²SCAN": {"bonds_angstrom": {"O289": {"Ti95": 2.09, "Ti118": 2.16, "Ti119": 2.19, "Ti114": 2.24, "Ti115": 2.34}}, "largest_move_of_a_host_atom_angstrom": {"within 5 Å": 0.15, "beyond": 0.07}, "near_atoms_angstrom": {"O289": [0.0, 0.0, 0.0], "Ti95": [0.01, -0.05, -2.09], "Ti118": [0.44, 2.11, 0.01], "Ti119": [-2.15, 0.4, 0.04], "Ti114": [2.19, -0.48, 0.07], "Ti115": [-0.24, -2.32, 0.01], "O138": [1.91, -0.56, 2.0], "N117": [-2.31, -1.74, 0.19], "N102": [2.4, 1.62, 0.01], "N89": [-2.05, 0.36, -2.02], "N88": [0.34, 2.06, -2.05], "N82": [2.08, -0.48, -2.04], "N83": [-0.29, -2.17, -2.04], "O122": [-0.22, -2.16, 2.07], "O126": [0.32, 2.15, 2.09], "N107": [-1.74, 2.47, 0.21], "N97": [1.77, -2.6, 0.15]}}}, "electrons": {"HSE06": {"oxide_edges_nearest_the_defect_in_the_clean_stack_eV": {"valence": -4.64, "conduction": 0.57}, "bader_charges": {"O289": -1.44, "Ti95": 1.89, "Ti118": 1.95, "Ti119": 1.9, "Ti114": 2.02, "Ti115": 1.95}, "their_changes_from_the_clean_stack": {"Ti95": 0.03, "Ti118": 0.0, "Ti119": 0.0, "Ti114": 0.02, "Ti115": 0.01}, "spin_on_the_near_atoms_muB": 0.05, "shift_of_the_oxide's_bands_eV_by_distance_from_that_interface": {"5 Å": -0.07, "8 Å": -0.07, "11 Å": -0.07, "14 Å": -0.05, "17 Å": -0.03}}, "LAK": {"oxide_edges_nearest_the_defect_in_the_clean_stack_eV": {"valence": -3.9, "conduction": 0.39}, "bader_charges": {"O289": -1.43, "Ti95": 1.91, "Ti118": 1.96, "Ti119": 1.91, "Ti114": 2.02, "Ti115": 1.96}, "their_changes_from_the_clean_stack": {"Ti95": 0.02, "Ti118": 0.0, "Ti119": 0.0, "Ti114": 0.01, "Ti115": 0.0}, "spin_on_the_near_atoms_muB": 0.01, "shift_of_the_oxide's_bands_eV_by_distance_from_that_interface": {"5 Å": -0.05, "8 Å": -0.05, "11 Å": -0.05, "14 Å": -0.04, "17 Å": -0.02}}, "r²SCAN": {"oxide_edges_nearest_the_defect_in_the_clean_stack_eV": {"valence": -3.78, "conduction": 0.38}, "bader_charges": {"O289": -1.41, "Ti95": 1.85, "Ti118": 1.9, "Ti119": 1.85, "Ti114": 1.96, "Ti115": 1.9}, "their_changes_from_the_clean_stack": {"Ti95": 0.03, "Ti118": 0.0, "Ti119": 0.0, "Ti114": 0.01, "Ti115": 0.01}, "spin_on_the_near_atoms_muB": 0.01, "shift_of_the_oxide's_bands_eV_by_distance_from_that_interface": {"5 Å": -0.05, "8 Å": -0.06, "11 Å": -0.05, "14 Å": -0.04, "17 Å": -0.03}}, "PBEsol": {"oxide_edges_nearest_the_defect_in_the_clean_stack_eV": {"valence": -3.27, "conduction": 0.32}, "bader_charges": {"O289": -1.34, "Ti95": 1.75, "Ti118": 1.8, "Ti119": 1.76, "Ti114": 1.86, "Ti115": 1.8}, "their_changes_from_the_clean_stack": {"Ti95": 0.03, "Ti118": 0.01, "Ti119": 0.01, "Ti114": 0.02, "Ti115": 0.01}, "spin_on_the_near_atoms_muB": 0.0, "shift_of_the_oxide's_bands_eV_by_distance_from_that_interface": {"5 Å": -0.04, "8 Å": -0.05, "11 Å": -0.04, "14 Å": -0.03, "17 Å": -0.02}}}, "run_times": ["search of the defect's forms with the learned potential PET-MAD (288 atoms): 119 s on 16 vCPUs (Intel Xeon).", "relaxation with r²SCAN (288 atoms): 156 s on 16 vCPUs (AMD EPYC).", "single point with r²SCAN, 5 runs (288 atoms): 542 to 1,011 s each on 32 vCPUs (AMD EPYC, Intel Xeon).", "relaxation with r²SCAN, 2 runs (288 atoms): 295 to 339 s each on 32 vCPUs (AMD EPYC).", "relaxations with a learned potential, and not DFT (288 atoms): 13 s on one shared H100.", "single point with HSE06, 2 runs (288 atoms): 288 to 300 s each on one H200.", "single point with LAK, 2 runs (288 atoms): 792 to 827 s each on 32 vCPUs (AMD EPYC).", "single point with PBEsol, 2 runs (288 atoms): 513 to 739 s each on 32 vCPUs (AMD EPYC)."]}